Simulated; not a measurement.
{"material": "amorphous Hf₇₀Zr₁₉Nb₁₁ oxide", "nominal_atomic_percent": {"Hf": 22.91, "Nb": 3.6, "O": 67.27, "Zr": 6.22}, "how_its_cells_were_made": "The learned potential PET-MAD-S 1.6 cooled 6 melts of about 100 atoms (starting temperature 4100 to 4300 K) at 89 to 96 K/ps, with its pressure corrected to DFT's, to 45% of their starting temperature, and then to 300 K in a few ps. VASP, in r²SCAN+rVV10 without spin, then relaxed each glass's atoms and volume at 0 K. Springs kept the hot anions from pairing. So fast a quench leaves more disorder than a real glass has, and the composition may really crystallise or unmix.", "cell": "Number 6 of 6. One cell's values scatter about the glass's.", "atoms_in_the_cell": {"Hf": 23, "Nb": 4, "O": 68, "Zr": 6}, "structure": {"method": "A learned potential's quench, last relaxed in r²SCAN+rVV10 by our DFT code.", "cubic_cell_side_angstrom": 10.971, "positions_angstrom": {"Hf": [[10.7, 3.2, 5.3], [2.13, 4.58, 3.64], [7.3, 6.68, 9.07], [10.25, 4.66, 8.53], [2.87, 0.83, 5.65], [9.14, 4.06, 2.29], [0.84, 8.39, 7.85], [1.77, 5.54, 6.76], [8.48, 1.08, 4.38], [0.74, 10.13, 0.29], [5.89, 10.23, 7.29], [7.41, 1.25, 0.63], [3.33, 10.02, 1.9], [8.11, 1.66, 7.73], [3.32, 8.76, 5.1], [8.68, 8.96, 6.51], [3.4, 6.84, 1.66], [1.16, 1.66, 2.56], [8.94, 9.21, 10.24], [3.99, 8.0, 9.49], [6.84, 7.72, 4.26], [5.36, 1.01, 3.49], [10.95, 9.98, 4.3]], "Nb": [[0.06, 7.32, 1.94], [1.91, 2.65, 8.64], [4.01, 2.68, 1.0], [6.36, 8.73, 1.26]], "O": [[5.83, 4.42, 5.14], [7.32, 3.27, 6.83], [3.24, 4.86, 5.58], [0.13, 3.47, 3.13], [0.35, 6.45, 8.03], [7.35, 1.12, 2.69], [5.65, 7.05, 2.26], [9.48, 1.67, 6.09], [2.64, 10.42, 0.08], [7.32, 10.23, 0.25], [7.42, 5.8, 3.79], [7.49, 7.8, 10.88], [5.51, 1.68, 0.4], [6.79, 6.1, 7.15], [3.71, 6.57, 7.94], [5.95, 1.23, 7.8], [3.86, 5.45, 3.08], [3.35, 1.12, 2.14], [1.58, 8.22, 1.05], [2.41, 3.31, 2.08], [4.44, 8.5, 0.58], [7.5, 8.78, 2.74], [2.04, 7.55, 6.13], [4.05, 10.15, 6.51], [4.93, 7.42, 5.13], [0.83, 3.5, 7.14], [5.15, 2.89, 2.71], [8.6, 8.15, 8.44], [8.66, 5.36, 9.42], [3.21, 8.31, 3.12], [10.65, 9.19, 6.4], [1.69, 10.17, 5.3], [5.4, 10.28, 2.11], [9.77, 10.97, 10.77], [10.02, 8.59, 0.86], [9.18, 2.51, 1.04], [1.24, 10.44, 2.52], [2.35, 4.62, 8.54], [8.96, 10.14, 4.77], [9.63, 4.64, 6.52], [0.83, 1.22, 9.01], [4.57, 4.5, 0.75], [0.4, 3.68, 9.93], [3.14, 1.88, 7.38], [8.03, 1.59, 9.77], [5.64, 8.87, 8.7], [9.91, 5.82, 1.73], [9.59, 2.78, 8.46], [3.06, 6.47, 10.62], [10.95, 9.16, 9.49], [5.5, 6.32, 9.76], [3.87, 10.61, 4.09], [1.57, 6.07, 2.38], [1.54, 2.12, 4.77], [0.72, 1.3, 0.71], [10.81, 8.13, 3.57], [8.76, 3.4, 4.24], [7.29, 4.19, 1.65], [8.01, 10.57, 7.63], [3.25, 2.85, 10.15], [2.54, 8.93, 8.6], [4.9, 4.17, 7.86], [10.4, 0.91, 3.58], [0.74, 5.05, 5.06], [6.59, 1.02, 5.18], [4.28, 2.03, 4.97], [6.71, 9.16, 5.79], [8.4, 7.23, 5.49]], "Zr": [[5.84, 4.84, 2.82], [4.02, 4.91, 9.65], [4.85, 5.83, 6.46], [7.88, 5.0, 5.69], [5.36, 2.72, 6.56], [10.2, 1.97, 10.28]]}}, "density": {"method": "The volume that VASP's r²SCAN+rVV10 gave after the learned potential's quench.", "known_error": "It was 4% from the measured density (root mean square) in 45 oxide glasses and dense films.", "g_per_cm3": 7.69}, "thermal_conductivity": {"method": "Calculated by the harmonic theory of Allen and Feldman, in r²SCAN+rVV10 without spin, by our plane-wave PAW DFT code. That relaxed the cell's atoms again at its volume, to 0.003 eV/Å, and found its force constants by perturbation theory, at 500 eV and Γ. They were interpolated to 4×4×4 wavevectors, with the long-ranged forces of the Born charges. A mode's diffusivity sums its couplings to the others by the heat flux, and we gave that sum's delta function a Gaussian's standard deviation of 1.1 meV, which is four spacings of the lower half of the modes. The modes have Bose–Einstein statistics, and the structure is frozen at every temperature. Anharmonicity, the long free paths of sound waves, any electrons' heat and a film's interfaces are left out.", "known_error": "It usually reads low, and it failed its check on films. For about 55 bulk oxide glasses at room temperature, it gave a median 0.8 of the measured value, and 0.65 to 1.1 for eight in ten. About a quarter of those were measured as diffusivities, which we multiplied by our own heat capacities. For 19 oxide and nitride films the median was 0.8 too, but that range was 0.5 to 1.6, and it predicted the changes between one laboratory's films no better than assuming none. In–Zn and In–Ga–Zn oxides read 0.45 to 0.75, and no oxide of Hf or Zr could be checked. Other temperatures are nearly unchecked, and the cold values can be much lower still, as Si₃N₄'s was at 100 K.", "cautions": ["Some of these results are doubtful; see the notes after them."], "at_300_k_w_per_m_k": 0.799, "along_x_y_and_z_at_300_k_w_per_m_k": [0.868, 0.79, 0.74], "by_temperature_w_per_m_k": {"100 K": 0.391, "150 K": 0.542, "200 K": 0.655, "250 K": 0.739, "300 K": 0.799, "400 K": 0.875, "500 K": 0.919, "600 K": 0.945}, "notes_on_the_results": {"cautions": ["In this cell, some interpolated modes away from Γ are imaginary, and are left out."]}}, "dielectric_response": {"method": "Perturbation theory in r²SCAN+rVV10 by our DFT code, on a shifted 2×2×2 mesh, with the ions' part from the harmonic modes at Γ. One soft mode can dominate that part in a cell.", "known_error": "These weren't themselves checked against measurements. In 356 oxide cells both constants were a median 2% above those of a method in VASP, whose static constant erred by about 25% against measured oxides. That one was 1.6 to 1.8 times too high for five of nine films with much La or Zr, and only 0.4 to 0.6 of the four highest measured constants, those of Nb₂O₅, SrTa₂O₆, LaLuO₃ and a bismuth borate.", "electronic_dielectric_constant": 4.34, "static_dielectric_constant": 20.0, "mean_born_charges_e": {"Hf": 5.03, "Nb": 6.12, "O": -2.51, "Zr": 5.12}}, "run_times": ["r²SCAN+rVV10 relaxation, perturbation theory with a field and Allen–Feldman sums in our DFT code (101 atoms): 853 s on 16 vCPUs (AMD EPYC)."]}